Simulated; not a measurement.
{"formula": "Zr3NiPt2Zn3", "space_group": "P-62m", "property": "plasma frequency and Fermi velocity", "method": {"name": "r²SCAN", "program": "The DFT code and BoltzTraP2 26.3.1", "known_error": "In our tests on 28 metals, its plasma frequencies missed the measured ones by 13% in the median and were mostly too high, most of all in the magnets Fe and FeSn, at 1.7 and 2.6 times the measured."}, "notes": ["BoltzTraP2 interpolated the bands from 294 irreducible k-points. The sums over the Fermi surface are at 300 K, without spin–orbit coupling. The plasma frequency is Drude's, unscreened. All electrons are taken to have one mean free path λ, which isn't calculated. Correlations that make electrons heavier are left out."], "values": {"plasma_frequency_eV": 3.66, "rms_fermi_velocity_1e5_m_per_s": 3.8, "resistivity_times_mean_free_path_1e-16_ohm_m2": 15.1, "lowest_plasma_frequency_eV": 2.9, "highest_plasma_frequency_eV": 4.84, "resistivity_times_mean_free_path_along_best_axis_1e-16_ohm_m2": 9.84, "resistivity_times_mean_free_path_along_worst_axis_1e-16_ohm_m2": 20.5}, "structure": {"cell": {"a": 7.057, "c": 3.502}, "sites": [["Zr", "3f", 0.3969, 0, 0], ["Ni", "1a", 0, 0, 0], ["Pt", "2d", "1/3", "2/3", 0.5], ["Zn", "3g", 0.752, 0, 0.5]], "relaxed_in": "r²SCAN", "starting_structure": "a calculated one from the Open Quantum Materials Database"}, "ground_state": {"method": "r²SCAN", "program": "dft", "energy_above_hull_meV_per_atom": 9, "magnetic_order": "none"}, "notes_on_the_results": {"notes": ["The plasma frequency is 2.90 eV in the ab plane and 4.84 along c, with a root mean square of 3.66. On their own k-mesh, these sums have 0.60 states per eV and atom at the Fermi level.", "The resistivity times λ is 20.5 × 10⁻¹⁶ Ω m² in the ab plane and 9.84 along c, with a harmonic mean of 15.1."]}, "run_times": {"this_property": ["r²SCAN single point with band energies (9 atoms, 396 k-points, bands at 56 k-points): 23 s on 4 vCPUs (AMD EPYC).", "r²SCAN single point with band energies, 4 runs (9 atoms, 396 k-points): from 11 s (bands at 140 k-points) to 17 s (bands at 320 k-points) on 16 vCPUs (AMD EPYC), summing to 59 s.", "BoltzTraP2, band interpolation and Boltzmann transport, 3 runs (9 atoms, 6 bands): from 4 s (56 irreducible k-points) to 4 s (294 irreducible k-points) on 4 vCPUs (AMD EPYC), summing to 12 s.", "Together these used 18 vCPU-minutes."]}}